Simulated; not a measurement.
{"formula": "Sb2Te2Se", "space_group": "R-3m", "property": "relaxed structure and ground state", "method": {"name": "SCAN", "program": "VASP 6.6.1", "in_general": "The crystal is relaxed with density functional theory in VASP, a plane-wave PAW code, using SCAN, a meta-GGA functional, with spin. DFT starts from a learned potential's guess (PET-MAD or PET-OMat) where that lies near the starting structure, and from the starting structure too where the guess goes far. A few collinear magnetic orders are tried wherever a moment survives, and the relaxation keeps the starting symmetry unless such an order lowers it. All this is at 0 K, for perfectly ordered crystals, without zero-point energy, spin–orbit coupling, a Hubbard U or long-range dispersion forces. VASP gives the energies, forces and stresses, and our own optimiser moves the atoms and the cell, with the stress corrected for the finite cutoff.", "caveats": ["Spin–orbit coupling, which is left out, may narrow or close this gap. In our tests on 257 tellurides, pooled over methods from PBE and r²SCAN to hybrids and G₀W₀, it took 0.2 eV off the gap in the median, and up to 0.6."]}, "structure": {"cell": {"a": 4.212, "c": 30.779}, "sites": [["Sb", "6c", 0, 0, 0.3916], ["Te", "6c", 0, 0, 0.2188], ["Se", "3a", 0, 0, 0]], "relaxed_in": "SCAN", "starting_structure": "a measured one from the Crystallography Open Database", "before_relaxation": {"space_group": "R-3m", "cell": {"a": 4.188, "c": 29.937}, "sites": [["Sb", "6c", 0, 0, 0.3942], ["Te", "6c", 0, 0, 0.2146], ["Se", "3a", 0, 0, 0]]}}, "values": {"volume_Å3_per_atom": 31.52, "density_g_per_cm3": 6.09, "formation_energy_eV_per_atom": -0.162, "band_gap_eV": 0.08, "least_direct_gap_eV": 0.08, "magnetic_order": "none"}, "measured": ["Measured at 302 K: a = 4.188 Å and c = 29.937 Å (Anderson and Krause, Acta Crystallographica B, 1974; COD 9007591). The relaxed volume is 4.0% larger. In the measured cell, the relaxed fractional coordinates put every atom within 0.13 Å of its measured place."], "notes_on_the_results": {"notes": ["Relaxed Sb₂Te₂Se: space group R-3m, 5 atoms in the primitive cell, 31.52 Å³ per atom, 6.09 g/cm³", "Neighbours: Sb has 3 Te at 2.99 Å and 3 Se at 3.02 Å [SbTe₃Se₃ octahedron]. Te has 3 Sb at 2.99 Å. Se has 6 Sb at 3.02 Å.", "The strongest bonds, judged by their lengths, form layers, and the shortest contact between those is Te–Te at 4.03 Å.", "DFT ends in this structure both from the starting structure and from a learned potential's guess.", "Formation energy: −0.162 eV per atom, from rhombohedral Sb (space group R-3m), trigonal Te (space group P3_121) and trigonal Se (space group P3_121).", "Magnetism: no moments survive from a start with parallel spins.", "Band gap (SCAN): 0.08 eV, direct, at Γ. Spin–orbit coupling, which is left out, may narrow or close this gap. In our tests on 257 tellurides, pooled over methods from PBE and r²SCAN to hybrids and G₀W₀, it took 0.2 eV off the gap in the median, and up to 0.6."]}, "run_times": {"this_calculation": ["VASP, SCAN single point, 2 runs (5 atoms, 49 k-points, spin-polarised, light settings): 44 to 46 s each on 4 vCPUs (Intel Xeon).", "The learned potential PET-OMat, finite-difference Hessian to precondition DFT's relaxation, 5 runs (5 atoms): 6 to 9 s each on 4 vCPUs (AMD EPYC), summing to 37 s.", "VASP, SCAN relaxation, 4 runs (5 atoms): from 2.4 min (49 k-points, 4 steps) to 6.5 min (144 k-points, 7 steps) on 4 vCPUs (Intel Xeon), summing to 17 min.", "VASP, SCAN relaxation (5 atoms, 392 k-points, 3 steps): 3.0 min on 16 vCPUs (Intel Xeon).", "VASP, SCAN single point with band energies (5 atoms, 392 k-points, bands at 94 k-points): 3.0 min on 16 vCPUs (AMD EPYC).", "Together these used 2.8 vCPU-hours."]}}